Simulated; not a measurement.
{"formula": "K2LiTiP2", "space_group": "Ibam", "property": "refractive index and optical absorption", "method": {"name": "r²SCAN by independent particles, moved to HSE06's gap, without excitons, local fields, phonons or spin–orbit coupling", "program": "dft", "known_error": "We have no test on magnets, and in our tests on 54 other crystals with direct gaps over 1.2 eV, it missed the refractive index measured below the gap by 3% on average."}, "notes": ["HSE06 can hold up moments and open a false gap in a compound that is really a metal, as many with one d electron or a mixed valence are.", "The onsets share the error of HSE06's gap. In our tests on 44 magnetic insulators of 3d metals, HSE06 missed the measured gap, mostly an edge of absorption, by 0.7 eV on average, and was usually too wide.", "The remaining notes are on the crystal's structure and ground state.", "r²SCAN can choose the wrong magnetic order, or give one to a crystal that really has none."], "caution": "Some of these results are doubtful; see the notes after them.", "values": {"refractive_index_at_long_wavelengths": 2.44, "electronic_permittivity": 5.96, "refractive_index_at_589_nm": 2.77, "refractive_index_at_589_nm_by_polarisation": {"along a": 2.64, "along b": 2.49, "along c": 3.15}, "birefringence_at_long_wavelengths": 0.415, "birefringence_at_589_nm": 0.659, "abbe_number": null, "onset_of_direct_absorption_at_1_per_μm_eV": 1.66, "onset_above_band_gap_eV": 0.1, "onset_of_direct_absorption_at_10_per_μm_eV": 2.79, "direct_absorption_at_589_nm_per_μm": 0.91, "efficiency_of_an_ideal_solar_cell_0.5_μm_thick_by_direct_absorption_percent": 21.0}, "structure": {"cell": {"a": 6.291, "b": 14.675, "c": 6.199}, "sites": [["K", "8j", 0.2173, 0.1772, 0], ["Li", "4a", 0, 0, 0.25], ["Ti", "4b", 0.5, 0, 0.25], ["P", "8j", 0.2248, 0.4117, 0]], "relaxed_in": "r²SCAN", "starting_structure": "a guess, made by putting other elements into another crystal's structure, and relaxing or resizing it with learned potentials"}, "ground_state": {"method": "r²SCAN", "program": "dft", "energy_above_hull_meV_per_atom": 0, "magnetic_order": "antiferromagnetic", "kind_of_order_is_decided_in_this_method": false}, "notes_on_the_results": {"notes": ["Every transition is moved up by 0.92 eV, which makes the least direct gap 1.66 eV, as in HSE06. The band gap in HSE06 is 1.56 eV, and without phonons nothing is absorbed between the two.", "The transition across r²SCAN's least direct gap is weak: its Kane energy 2|p|²/m is 0.08 eV, as a mean over polarisations (0.00 along a, 0.00 along b and 0.24 along c). The first transition at that point whose mean Kane energy is 1 eV or more lies 1.71 eV higher.", "Some polarisation reaches 1 per μm at 1.66 eV, but from 1.90 to 2.08 eV none does, and only at 2.25 eV do they all. By axis, it is first reached at 2.12 eV along a, 2.25 eV along b and 1.66 eV along c. In between, the strongest absorption falls back to 0.17 per μm, at 1.98 eV.", "Up to 9 eV, the mean ε₂, smoothed by 0.1 eV, has 5 peaks, of which the lowest in energy and the most prominent are 0.58 at 1.8 eV, 5.9 at 3.1 eV, 7.9 at 4.3 eV and 5.4 at 7.4 eV.", "Light of 589 nm lies above the direct gap, so the index there is the real part of a complex one, which we haven't tested and which can change fast with the wavelength. The mean index rises by 0.3442 from 656 to 486 nm, for an Abbe number of 5.2, which doesn't count, since the crystal absorbs at or near those wavelengths.", "Sunlight (AM1.5G) offers 26.9 mA/cm² above the band gap of 1.56 eV, of which a film 500 nm thick on a mirror, with no reflection at its front, absorbs 18.2 by direct transitions. With only the radiative loss of a perfect absorber with that gap, a film's efficiency would be 21.0%. That is as uncertain as the absorption near the edge.", "The shift exceeds the gap that it corrects, so the strength of the absorption near the edge is uncertain. Where that absorption is strong, the index is uncertain too, even at long wavelengths. In a magnet one shift for all transitions is crude, and those within an ion's own shell, which colour many such crystals, are missing.", "The order of its spins splits polarisations that the given structure makes alike, so the spread of the onsets is unsure, and the birefringence may owe something to that order.", "A weaker band lies below the main absorption, and the onset at 1 per μm may be either's.", "The remaining notes are on the crystal's structure and ground state.", "The magnetic order is undecided, since the lowest states are too close to rank with confidence.", "Without a U, the gap in r²SCAN of a compound with moments on an open d shell can be several times too narrow."]}, "run_times": {"this_property": ["HSE06 single point with band energies (24 atoms, 16 k-points, bands at 6 k-points, spin-polarised): 34 s on 16 vCPUs (AMD EPYC).", "r²SCAN single point with independent-particle optics (24 atoms, 108 k-points, 211 bands, k·p interpolation between the k-points, spin-polarised): 3.1 min on 16 vCPUs (Intel Xeon).", "r²SCAN single point with independent-particle optics (24 atoms, 108 k-points, 1 k-point for the optics, 56 empty bands, spin-polarised): 49 s on 16 vCPUs (Intel Xeon).", "Together these used 71 vCPU-minutes."]}}